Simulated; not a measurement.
{"formula": "Pb5(PO4)3Br", "space_group": "P6_3/m", "property": "refractive index and optical absorption", "method": {"name": "r²SCAN by independent particles, moved to HSE06's gap, without excitons, local fields, phonons or spin–orbit coupling", "program": "dft", "known_error": "In our tests on 54 crystals with direct gaps over 1.2 eV, it missed the refractive index measured below the gap by 3% on average, while Abbe numbers were about a quarter too high, and absorption near the edge was often only half the measured."}, "notes": ["If p, d or f levels of Pb form a band edge, spin–orbit coupling mixes them, which can brighten a weak or forbidden transition, though not one that parity forbids, and can shrink the spread between polarisations.", "The onsets share the error of HSE06's gap. In our tests on ten halides of Tl or Pb, HSE06 without spin–orbit coupling missed the measured gap by 0.3 eV on average, either way.", "In our tests on five halides of Tl or Pb, HSE06's gap with the coupling was 0.4 to 1.0 eV narrower than the measured one.", "Coordinates of k are in the reciprocal axes of the conventional cell.", "The remaining notes are on the crystal's structure and ground state.", "The gap in r²SCAN is typically 20 to 30% too narrow, by our tests.", "With spin–orbit coupling a gap in r²SCAN is usually too narrow, so it needn't be nearer the real one than the gap without."], "caution": "Some of these results are doubtful; see the notes after them.", "structure": {"cell": {"a": 10.145, "c": 7.323}, "sites": [["Pb", "4f", "1/3", "2/3", 0.0063], ["Pb", "6h", 0.265, 0.0129, 0.25], ["P", "6h", 0.4139, 0.3765, 0.25], ["O", "6h", 0.1345, 0.6465, 0.25], ["O", "6h", 0.5335, 0.1261, 0.25], ["O", "12i", 0.0919, 0.3643, 0.5798], ["Br", "2b", 0, 0, 0]], "relaxed_in": "r²SCAN", "starting_structure": "a calculated one from the Materials Cloud three-dimensional crystals database, as copied in the data set Massive Atomic Diversity"}, "values": {"refractive_index_at_long_wavelengths": 2.03, "electronic_permittivity": 4.11, "refractive_index_at_589_nm": 2.08, "refractive_index_at_589_nm_by_polarisation": {"across c": 2.07, "along c": 2.08}, "birefringence_at_long_wavelengths": 0.006, "birefringence_at_589_nm": 0.007, "abbe_number": 29, "onset_of_direct_absorption_at_1_per_μm_eV": 4.85, "onset_above_band_gap_eV": 0.42, "onset_of_direct_absorption_at_10_per_μm_eV": 5.38, "direct_absorption_at_589_nm_per_μm": 0, "efficiency_of_an_ideal_solar_cell_0.5_μm_thick_by_direct_absorption_percent": 0.0}, "ground_state": {"method": "r²SCAN", "program": "dft", "energy_above_hull_meV_per_atom": 0, "magnetic_order": "none"}, "notes_on_the_results": {"notes": ["Every transition is moved up by 0.74 eV, which makes the least direct gap 4.70 eV, as in HSE06. The band gap in HSE06 is 4.43 eV, and without phonons nothing is absorbed between the two.", "The transition across r²SCAN's least direct gap, at a point near k = (0, 0, 0.11), is weak: its Kane energy 2|p|²/m is 0.04 eV, as a mean over polarisations (0.06 across c and 0.00 along c). That is summed over the 2 transitions within about 0.03 eV of the lowest. The first transition at that point whose mean Kane energy is 1 eV or more lies 0.18 eV higher.", "Some polarisation reaches 1 per μm at 4.85 eV, and at 5.08 eV all of them do, a spread of 0.24 eV. By axis, it is first reached at 4.85 eV across c and 5.08 eV along c.", "Up to 12 eV, the mean ε₂, smoothed by 0.1 eV, has a peak of 6.8 at 7.1 eV.", "Spin–orbit coupling, which is left out, narrows the least direct gap by 0.53 eV, and may move the onsets by as much.", "The remaining notes are on the crystal's structure and ground state.", "The ground state's band edges weren't searched for again with spin–orbit coupling, so its gap with that may be too wide."]}, "run_times": {"this_property": ["HSE06 single point with band energies (42 atoms, 12 k-points, bands at 6 k-points): 56 s on 16 vCPUs (AMD EPYC).", "r²SCAN single point with independent-particle optics (42 atoms, 36 k-points, 299 bands, k·p interpolation between the k-points): 3.2 min on 4 vCPUs (AMD EPYC).", "r²SCAN single point with independent-particle optics (42 atoms, 36 k-points, 1 k-point for the optics, 76 empty bands): 26 s on 16 vCPUs (Intel Xeon).", "Together these used 35 vCPU-minutes."]}}